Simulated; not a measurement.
{"formula": "Pd2MnGe", "space_group": "Fm-3m", "property": "optical response and colour of a metal", "method": {"name": "r²SCAN", "program": "dft", "known_error": "In our tests on 21 metals, its reflectance near 633 nm missed the measured one by 4 percentage points in the median, but by 19 to 28 in copper, TiN and AuAl₂, and in an earlier test by 38 in VN."}, "notes": ["The spectrum is that of independent particles, without local fields or spin–orbit coupling. The free electrons' damping isn't calculated, but taken as 0.1 eV. The transitions between bands are smeared by 0.1 eV, and their lifetimes, which would smooth peaks and dips, are left out.", "A reflectance is a flat surface's at normal incidence, and the colour is that of its mirror reflection in daylight. They and ε are means over polarisations. The film is free-standing and has that mean ε, and the sunlight is AM1.5G. The sphere is far smaller than the wavelength, and a value for a range is a mean over photon energy. The dip is the lowest clear local minimum from 390 to 750 nm, and its place is only rough.", "These are the figures of the magnetic order that is given, and can change much with that order. The plasma energy and colour can be far off if the moments are false.", "The lowest plasmon is taken as the first energy at which ε₁ rises through zero with an ε₂ under 2, or under 5 if that zero is sharp. The strongest peak of energy loss can lie far higher. Over 8 eV ε₁ often grazes zero, so the plasmon can be many eV wide, and another zero could have counted. Its energy hasn't been tested against measurement.", "The remaining notes are on the crystal's structure and ground state.", "r²SCAN can give a metal moments that are too large, or that the real one lacks, and can choose the wrong order."], "values": {"unscreened_plasma_energy_of_free_electrons_eV": 6.42, "lowest_plasmon_eV": 13.33, "interband_onset_eV": null, "reflectance_percent": {"450 nm": 36, "550 nm": 40, "633 nm": 49, "650 nm": 50}, "permittivity_at_633_nm": {"ε1": -3.0, "ε2": 9.5}, "dip_in_reflectance": {"wavelength_nm": 500, "reflectance_percent": 30}, "interband_ε2": {"0.5 eV": 51, "0.75 eV": 24, "1 eV": 15, "1.25 eV": 6.7, "1.5 eV": 8.2, "2 eV": 8.9, "3 eV": 10, "5 eV": 8.3}, "plasmonic_quality_−ε1/ε2_at_633_nm": 0.31, "colour_CIELAB": {"L*": 70, "a*": 10, "b*": 7, "C*": 13}, "sunlight_absorbed_by_an_opaque_piece_percent": 40, "daylight_through_a_10_nm_film_percent": 48, "absorption_of_a_small_sphere_in_water_um2_per_um3": {"400 to 700 nm": 22, "700 to 1350 nm": 8.0}, "mean_interband_ε2_from_800_to_2500_nm": 17}, "structure": {"cell": {"a": 6.187}, "sites": [["Pd", "8c", 0.25, 0.25, 0.25], ["Mn", "4a", 0, 0, 0], ["Ge", "4b", 0.5, 0.5, 0.5]], "relaxed_in": "r²SCAN", "starting_structure": "a calculated one from the Materials Project"}, "ground_state": {"method": "r²SCAN", "program": "dft", "energy_above_hull_meV_per_atom": 63, "magnetic_order": "ferromagnetic"}, "notes_on_the_results": {"notes": ["The mean ε₁ first rises through zero at 2.32 eV, but with an ε₂ of 6.8 that is too damped to count as a plasmon. The lowest zero that is sharp, or has little loss, is the plasmon at 13.33 eV.", "Up to 8 eV, the mean ε₂ of the transitions between bands has local peaks of 60 at 0.4 eV, 9.2 at 1.8 eV, 12 at 4.4 eV and 7.1 at 7.1 eV. It is already over 1 at 0.3 eV, the lowest energy that is looked at, so no onset is given. A clear window, in which it stays under 1 just above the plasmon, is looked for only where the plasmon lies under 5 eV.", "Between 0.5 and 5 eV, a small sphere of it in water absorbs with its most prominent peak at 2.28 eV, where its cross-section for each volume is 29 μm² per μm³ and ε is −0.56 + 7.1i. By 5 eV that cross-section has risen further, to 58. The sphere's plasmon needs ε₁ near −3.5 and a small ε₂."]}, "run_times": {"this_property": ["r²SCAN single point with independent-particle optics (4 atoms, 16×16×16 k-mesh, 34 empty bands, spin-polarised): 4.8 min on 4 vCPUs (AMD EPYC)."]}}